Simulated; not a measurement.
{"formula": "Cs2CuI2Cl4", "space_group": "I4/mmm", "property": "Bader charges", "method": {"name": "r²SCAN+rVV10, with Bader's analysis of the density", "program": "our DFT code", "known_error": "In our tests on over 100 crystals, our DFT code's and VASP's mean charges of an element differed by 0.01 e in the median, and by about 0.3 e at most, in perchlorates, where our DFT code's match a calculation with all the electrons."}, "notes": ["A Bader charge is not an oxidation state: in a salt it's usually smaller, and in an alloy it also counts how the atoms share the space.", "Our own script averages the atoms' charges, and gives any maximum of the density on a bond between two like atoms of a non-metal or metalloid to those atoms.", "The values leave out spin–orbit coupling.", "The remaining notes are on the crystal's structure and ground state.", "Without a U, the gap in r²SCAN+rVV10 of a compound with moments on an open d shell can be several times too narrow.", "r²SCAN+rVV10 can choose the wrong magnetic order, or give one to a crystal that really has none."], "caution": "The crystal's structure or ground state is in some doubt; see the notes after the results.", "structure": {"cell": {"a": 8.06, "c": 8.883}, "sites": [["Cs", "4d", 0, 0.5, 0.25], ["Cu", "2a", 0, 0, 0], ["I", "4e", 0, 0, 0.3463], ["Cl", "8h", 0.1986, 0.1986, 0]], "relaxed_in": "r²SCAN+rVV10", "starting_structure": "a calculated one from the Alexandria database"}, "values": {"mean_charges_e": {"Cs": 0.87, "Cu": 0.92, "I": -0.03, "Cl": -0.65}, "mean_basin_volumes_Å3": {"Cs": 37.6, "Cu": 11.2, "I": 40.4, "Cl": 30.3}}, "ground_state": {"method": "r²SCAN+rVV10", "program": "our DFT code", "energy_above_hull_meV_per_atom": 37, "magnetic_order": "ferromagnetic", "kind_of_order_is_decided_in_this_method": false}, "notes_on_the_results": {"notes": ["The remaining notes are on the crystal's structure and ground state.", "The magnetic order is undecided, since the lowest states are too close to rank with confidence. The spins lie 7.2 Å or more apart and hardly couple, so they would be paramagnetic at all but the lowest temperatures."]}, "run_times": {"this_property": ["Our DFT code, r²SCAN+rVV10 single point with Bader charges (9 atoms, 192 k-points, spin-polarised): 83 s on 4 vCPUs (Intel Xeon)."]}}